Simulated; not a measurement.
{"formula": "Sr2Pt4SnSi3", "space_group": "P-4m2", "property": "plasma frequency and Fermi velocity", "method": {"name": "r²SCAN", "program": "The DFT code and BoltzTraP2 26.3.1", "known_error": "In our tests on 28 metals, its plasma frequencies missed the measured ones by 13% in the median and were mostly too high, most of all in the magnets Fe and FeSn, at 1.7 and 2.6 times the measured."}, "notes": ["BoltzTraP2 interpolated the bands from 270 irreducible k-points. The sums over the Fermi surface are at 300 K, without spin–orbit coupling. The plasma frequency is Drude's, unscreened. All electrons are taken to have one mean free path λ, which isn't calculated. Correlations that make electrons heavier are left out."], "values": {"plasma_frequency_eV": 4.67, "rms_fermi_velocity_1e5_m_per_s": 6.41, "resistivity_times_mean_free_path_1e-16_ohm_m2": 14.9, "lowest_plasma_frequency_eV": 2.84, "highest_plasma_frequency_eV": 5.36, "resistivity_times_mean_free_path_along_best_axis_1e-16_ohm_m2": 11.1, "resistivity_times_mean_free_path_along_worst_axis_1e-16_ohm_m2": 46.8}, "structure": {"cell": {"a": 4.38, "c": 10.133}, "sites": [["Sr", "2g", 0, 0.5, 0.2449], ["Pt", "1a", 0, 0, 0], ["Pt", "1b", 0.5, 0.5, 0], ["Pt", "2g", 0, 0.5, 0.6427], ["Sn", "1c", 0.5, 0.5, 0.5], ["Si", "1d", 0, 0, 0.5], ["Si", "2g", 0, 0.5, 0.8826]], "relaxed_in": "r²SCAN", "starting_structure": "a calculated one from the Alexandria database"}, "ground_state": {"method": "r²SCAN", "program": "dft", "energy_above_hull_meV_per_atom": 59, "magnetic_order": "none"}, "notes_on_the_results": {"notes": ["The plasma frequency is 5.36 eV in the ab plane and 2.84 along c, with a root mean square of 4.67. On their own k-mesh, these sums have 0.40 states per eV and atom at the Fermi level.", "The resistivity times λ is 11.1 × 10⁻¹⁶ Ω m² in the ab plane and 46.8 along c, with a harmonic mean of 14.9."]}, "run_times": {"this_property": ["r²SCAN single point with band energies (10 atoms, 256 k-points, bands at 50 k-points): 29 s on 4 vCPUs (AMD EPYC).", "r²SCAN single point with band energies, 4 runs (10 atoms, 256 k-points): from 9 s (bands at 270 k-points) to 33 s (bands at 320 k-points) on 16 vCPUs (AMD EPYC), summing to 84 s.", "BoltzTraP2, band interpolation and Boltzmann transport, 3 runs (10 atoms, 7 bands): from 6 s (50 irreducible k-points) to 7 s (115 irreducible k-points) on 4 vCPUs (Intel Xeon), summing to 19 s.", "Together these used 26 vCPU-minutes."]}}